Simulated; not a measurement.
{"formula": "CrPSe3", "space_group": "Pnma", "property": "relaxed structure and formation energy", "method": {"name": "r²SCAN+rVV10", "program": "dft", "known_error": "On crystals of molecules or chains in our tests, it missed measured formation enthalpies by 0.07 eV per atom and volumes by 3% on average. Its competing phases and elements may have used any of our builds. Put on one zero, their energies agreed within 0.13 meV per atom in nine of ten, but about one magnetic run in fifty ended in another state."}, "notes": ["A learned potential took the relaxation's first steps, and DFT finished it. No distortion of lower symmetry was looked for, except any that an order of spins or orbitals brings, so the crystal may be unstable against one.", "The hull is built from a list of measured and predicted phases of these elements, in the same method. Most of those were relaxed by a learned potential and then loosely by DFT, which in a few left the potential's cell as it was.", "In our tests the cohesive energies of 22 transition metals missed by 0.4 eV per atom on average, and a compound carries its elements' errors in proportion.", "A label such as Se1 counts that element's sites, in the structure's order.", "Without a U, the gap in r²SCAN+rVV10 of a compound with moments on an open d shell can be several times too narrow.", "r²SCAN+rVV10 can choose the wrong magnetic order, or give one to a crystal that really has none."], "caution": "Some of these results are doubtful; see the notes after them.", "values": {"formation_energy_eV_per_atom": -0.441, "energy_above_hull_meV_per_atom": 31, "cohesive_energy_eV_per_atom": 3.52, "band_gap_eV": 0.48, "gap_is_direct": false, "least_direct_gap_eV": 0.56, "density_g_per_cm3": 4.93, "volume_Å3_per_atom": 21.57, "magnetic_order": "ferromagnetic", "kind_of_order_is_decided_in_this_method": false, "net_moment_μB_per_formula_unit": 3.0, "dimensions_of_bonding": 1, "is_polar": false, "nearest_neighbours_Å": {"P–Se": 2.31, "Cr–Se": 2.51}, "neighbours": {"Cr": "6 Se at 2.51 to 2.57 Å [CrSe₆ octahedron, angles 86 to 93°]", "P": "5 Se (1 at 2.31, 2 at 2.42 and 2 at 2.92 Å)", "Se1": "1 P at 2.31 Å and 2 Cr at 2.55 Å", "Se2": "2 P at 2.42 Å and 1 Cr at 2.57 Å", "Se3": "3 Cr (1 at 2.51 and 2 at 2.52 Å) and 2 P at 2.92 Å"}, "shortest_distances_of_other_pairs_Å": {"Cr–Cr": 3.61}, "lowest_mixture_of_other_formulas": [{"formula": "CrPSe4", "space_group": "C2/m", "share_of_atoms": 0.72, "formation_energy_eV_per_atom": -0.424, "structure_is_by_analogy": true}, {"formula": "Cr2Se3", "space_group": "R-3", "share_of_atoms": 0.2, "formation_energy_eV_per_atom": -0.834, "structure_is_from": "the Materials Project"}, {"formula": "P", "share_of_atoms": 0.08}], "energy_above_that_mixture_meV_per_atom": 31}, "structure": {"cell": {"a": 10.682, "b": 3.608, "c": 11.191}, "sites": [["Cr", "4c", -0.1252, 0.25, 0.0748], ["P", "4c", 0.358, 0.25, 0.7847], ["Se", "4c", 0.1432, 0.25, 0.7647], ["Se", "4c", 0.1342, 0.25, 0.4281], ["Se", "4c", 0.3902, 0.75, 0.5817]], "relaxed_in": "r²SCAN+rVV10", "before_relaxation": {"source": "a calculated one from the Alexandria database", "space_group": "Pnma", "cell": {"a": 14.406, "b": 3.556, "c": 10.709}, "sites": [["Cr", "4c", 0.0614, 0.25, 0.116], ["P", "4c", 0.3131, 0.25, 0.8387], ["Se", "4c", 0.0591, 0.25, 0.8841], ["Se", "4c", 0.076, 0.25, 0.3635], ["Se", "4c", 0.3067, 0.25, 0.6268]]}}, "notes_on_the_results": {"notes": ["Opposed spins lay about as low or lower in the rougher runs, and that order may not have been relaxed in the structure by which parallel spins then gained, so the kind of order isn't decided.", "The crystal's relaxation moved far from the starting structure.", "Through its 6 Se, Cr shares edges with 4 Cr and 3 P, and corners with 4 P. Through its 5 Se, P shares edges with 3 Cr and 2 P, and corners with 4 Cr.", "The strongest bonds, judged by their lengths, form chains, and the shortest contact between those is P–Se at 2.92 Å.", "The formation energy is relative to antiferromagnetic bcc Cr, black P (measured enthalpies usually start from red P or else from white P, which lies higher) and trigonal Se.", "Another structure of this formula, one built by analogy with a form of CrSbSe₃, in space group Pnma too but with its atoms arranged differently, lies 27 meV per atom above the crystal.", "The band gap is indirect, from a point near k = (0, 0.09, 0.4) to a point near k = (0, 0, 0.36). At their nearest, the two edges' k-points lie 0.16 Å⁻¹ apart. Both edges of the gap belong to the majority spin. The least direct gap within one spin lies at a point near k = (0, 0, 0.38). Here k is in the reciprocal axes of the conventional cell."]}, "run_times": {"relaxation_and_ground_state": ["The learned potential PET-OMat, first guess at the structure, which DFT may not use (20 atoms): 13 s on 4 vCPUs (AMD EPYC).", "r²SCAN+rVV10 single point, 2 runs (20 atoms): 19 s (48 k-points, light settings) and 44 s (20 k-points, spin-polarised) on 4 vCPUs (Intel Xeon).", "r²SCAN+rVV10 single point, 31 runs (spin-polarised): from 11 s (20 atoms, 108 k-points, light settings) to 90 s (40 atoms, 54 k-points, light settings) on 16 vCPUs, summing to 17 min.", "r²SCAN+rVV10 relaxation, 23 runs (spin-polarised): from 18 s (20 atoms, 48 k-points, 2 steps) to 14 min (80 atoms, 12 k-points, 8 steps) on 16 vCPUs, summing to 57 min.", "r²SCAN+rVV10 single point with band energies, 3 runs (20 atoms, 90 k-points, spin-polarised): from 46 s (bands at 40 k-points) to 98 s (bands at 116 k-points) on 16 vCPUs (Intel Xeon), summing to 3.4 min.", "Together these used 21 vCPU-hours."]}}